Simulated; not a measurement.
{"formula": "Rb4CuZn3F12", "space_group": "I4/mmm", "property": "electric field gradients and quadrupole couplings", "method": {"name": "r²SCAN+U (U = 3 eV on Cu)", "program": "dft", "known_error": "In our tests on 74 crystals, none a known magnet or with a U, 83 quadrupole couplings lay typically 10% from the measured ones, but small ones can be far off, and in four salts with nearly degenerate d orbitals Fe's Mössbauer splittings were mostly 1.6 to 3 times too large."}, "notes": ["The gradients are for atoms at rest. Vzz is the tensor's principal value of largest size. A coupling is the size of eQVzz/h, for the isotope's tabulated quadrupole moment Q (Stone, IAEA, INDC(NDS)-0833, 2021). A site's number counts its element's sites in the structure's order.", "The gradients are those of the magnetic state, whose order, uneven filling of the orbitals or slight distortion can give a site a gradient or an asymmetry that the structure's symmetry forbids. Where it makes a site's atoms differ, the largest is given. An NQR line leaves out the hyperfine field of that order, which would split it.", "The remaining notes are on the crystal's structure and ground state.", "In our tests on five chlorides and bromides, the gap in r²SCAN with a U was up to 1.5 eV too narrow. We have tested no fluoride, whose gap may be several eV too narrow.", "r²SCAN+U can choose the wrong magnetic order, or give one to a crystal that really has none.", "With a U, an order of the d orbitals can distort a crystal far more than it really does."], "caution": "The crystal's structure or ground state is in some doubt; see the notes after the results.", "structure": {"cell": {"a": 8.259, "c": 8.132}, "sites": [["Rb", "8f", 0.25, 0.25, 0.25], ["Cu", "2a", 0, 0, 0], ["Zn", "2b", 0, 0, 0.5], ["Zn", "4c", 0, 0.5, 0], ["F", "4d", 0, 0.5, 0.25], ["F", "4e", 0, 0, 0.2358], ["F", "8i", 0.2564, 0, 0], ["F", "8j", 0.2555, 0.5, 0]], "relaxed_in": "r²SCAN+U (U = 3 eV on Cu)", "starting_structure": "a calculated one from the Alexandria database"}, "values": {"sites": {"Rb": {"Vzz_1e21_V_per_m2": 0.49, "asymmetry": 0.59, "isotope": "87Rb", "quadrupole_coupling_size_MHz": 1.58, "highest_NQR_line_MHz": 0.835}, "Cu": {"Vzz_1e21_V_per_m2": 29.0, "asymmetry": 0.0, "Vzz_axis": "along c (towards a neighbouring F)", "isotope": "63Cu", "quadrupole_coupling_size_MHz": 154, "highest_NQR_line_MHz": 77.1}, "Zn1": {"Vzz_1e21_V_per_m2": 4.88, "asymmetry": 0.0, "isotope": "67Zn", "quadrupole_coupling_size_MHz": 14.4, "highest_NQR_line_MHz": 4.32}, "Zn2": {"Vzz_1e21_V_per_m2": 2.88, "asymmetry": 0.53, "isotope": "67Zn", "quadrupole_coupling_size_MHz": 8.49, "highest_NQR_line_MHz": 2.43}, "F1": {"Vzz_1e21_V_per_m2": 10.3, "asymmetry": 0.0}, "F2": {"Vzz_1e21_V_per_m2": 12.4, "asymmetry": 0.0}, "F3": {"Vzz_1e21_V_per_m2": 10.1, "asymmetry": 0.04}, "F4": {"Vzz_1e21_V_per_m2": 10.1, "asymmetry": 0.04}}}, "ground_state": {"method": "r²SCAN+U", "program": "dft", "energy_above_hull_meV_per_atom": 8, "magnetic_order": "ferromagnetic", "kind_of_order_is_decided_in_this_method": false}, "notes_on_the_results": {"notes": ["By Löwdin's projections, Cu's d orbitals hold 9.15 electrons, and dxy + dx²−y² − (dxz + dyz)/2 − dz² is +0.81, with z along the axis of Vzz. These counts move charge from anions to cations, so they compare only between sites with like neighbours, and to about 0.03 electron. A positive imbalance makes Vzz more positive, but uneven p orbitals, which aren't counted, often outweigh it.", "The remaining notes are on the crystal's structure and ground state.", "The crystal's relaxation began in space group Im-3m with 20 atoms in the primitive cell, and didn't keep that symmetry.", "The magnetic order is undecided, since the lowest states are too close to rank with confidence. The spins lie 7.1 Å or more apart and hardly couple, so they would be paramagnetic at all but the lowest temperatures.", "The gap depends on the order: in r²SCAN+U and on the same k-points, another state, with opposed spins and no net moment, has a gap that is 0.11 eV wider.", "The electrons with a U may settle in several states, and this is the lowest that a search found in this cell."]}, "run_times": {"this_property": ["r²SCAN+U single point with electric field gradients (20 atoms, 6×6×6 k-mesh, spin-polarised): 26 s on 16 vCPUs (Intel Xeon).", "r²SCAN+U single point (20 atoms, 6×6×6 k-mesh, spin-polarised): 29 s on 16 vCPUs (Intel Xeon).", "Together these used 15 vCPU-minutes."]}}